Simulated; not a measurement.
{"formula": "Ta2Nb4In3C3", "space_group": "C2/c", "property": "relaxed structure and formation energy", "method": {"name": "r²SCAN", "program": "dft", "known_error": "On alloys and other crystals with few anions or none in our tests, it missed measured formation enthalpies by 0.05 eV per atom and volumes by 1.5% on average. Its competing phases and elements may have used any of our builds. Put on one zero, their energies agreed within 0.13 meV per atom in nine of ten, but about one magnetic run in fifty ended in another state."}, "notes": ["A learned potential took the relaxation's first steps, and DFT finished it. No distortion of lower symmetry was looked for, except any that an order of spins or orbitals brings, so the crystal may be unstable against one.", "The values with spin–orbit coupling rest on a further run, with no atom moved. All the others leave it out.", "The hull is built from a list of measured and predicted phases of these elements, in the same method. Most of those were relaxed by a learned potential and then loosely by DFT, which in a few left the potential's cell as it was.", "In our tests the cohesive energies of 22 transition metals missed by 0.4 eV per atom on average, and a compound carries its elements' errors in proportion.", "The states at the Fermi level are averaged over about 0.1 eV.", "A label such as Nb1 counts that element's sites, in the structure's order.", "Our list of phases has no other structure of this formula, so none was compared."], "values": {"formation_energy_eV_per_atom": -0.509, "energy_above_hull_meV_per_atom": 15, "cohesive_energy_eV_per_atom": 6.48, "band_gap_eV": 0.0, "states_at_fermi_level_per_eV_per_atom": 0.42, "unenhanced_sommerfeld_coefficient_mJ_per_K2_per_mol_of_atoms": 0.98, "density_g_per_cm3": 9.81, "volume_Å3_per_atom": 15.72, "magnetic_order": "none", "formation_energy_with_spin_orbit_eV_per_atom": -0.511, "band_gap_with_spin_orbit_eV": 0.0, "states_at_fermi_level_with_spin_orbit_per_eV_per_atom": 0.42, "dimensions_of_bonding": 3, "is_polar": false, "nearest_neighbours_Å": {"Ta–C": 2.17, "Nb–C": 2.2, "Nb–In": 3.02}, "neighbours": {"Ta": "3 C at 2.17 Å, 1 Ta at 3.01 Å, 8 Nb (2 at 3.01, 4 at 3.16 and 2 at 3.19 Å) and 3 In (1 at 3.03 and 2 at 3.04 Å)", "Nb1 and Nb2": "3 C at 2.20 Å, 4 Ta at 3.01 to 3.19 Å, 5 Nb at 3.02 to 3.19 Å and 3 In at 3.02 to 3.03 Å", "In1 and In2": "4 Nb at 3.02 to 3.03 Å, 2 Ta at 3.03 to 3.04 Å and 6 In at 3.15 to 3.18 Å [anticuboctahedron]", "C1": "2 Ta at 2.17 Å and 4 Nb at 2.20 Å [CTa₂Nb₄ octahedron, angles 87 to 93°]", "C2": "2 Ta at 2.17 Å and 4 Nb at 2.20 Å [CTa₂Nb₄ octahedron, angles 87 to 94°]"}, "lowest_mixture_of_other_formulas": [{"formula": "Nb2InC", "space_group": "P6_3/mmc", "share_of_atoms": 0.667, "formation_energy_eV_per_atom": -0.525, "structure_is_from": "the Materials Project"}, {"formula": "Ta2C", "space_group": "P-3m1", "share_of_atoms": 0.25, "formation_energy_eV_per_atom": -0.698, "structure_is_from": "the Materials Project"}, {"formula": "In", "share_of_atoms": 0.083}], "energy_above_that_mixture_meV_per_atom": 15}, "structure": {"cell": {"a": 9.512, "b": 5.493, "c": 14.782, "beta": 102.35}, "sites": [["Ta", "8f", 0.0572, 0.0844, 0.9181], ["Nb", "8f", 0.1111, 0.4188, 0.0834], ["Nb", "8f", 0.2213, 0.4156, 0.4167], ["In", "4e", 0, 0.5858, 0.25], ["In", "8f", 0.1655, 0.0828, 0.2494], ["C", "4c", 0.25, 0.25, 0], ["C", "8f", 0.0821, 0.2465, 0.5]], "relaxed_in": "r²SCAN", "before_relaxation": {"source": "a calculated one from the Open Quantum Materials Database", "space_group": "C2/c", "cell": {"a": 9.573, "b": 5.528, "c": 14.834, "beta": 102.44}, "sites": [["Ta", "8f", 0.0572, 0.0843, 0.9183], ["Nb", "8f", 0.1112, 0.419, 0.0832], ["Nb", "8f", 0.2211, 0.4154, 0.4168], ["In", "4e", 0, 0.5847, 0.25], ["In", "8f", 0.1659, 0.0832, 0.2494], ["C", "4c", 0.25, 0.25, 0], ["C", "8f", 0.0818, 0.2459, 0.5]]}}, "notes_on_the_results": {"notes": ["Through its 3 C, Ta shares edges with 1 Ta and 2 Nb, and corners with 1 Ta (Ta–C–Ta 180°) and 8 Nb. Through its 3 C, each Nb shares edges with 1 Ta and 2 Nb, and corners with 4 Ta and 5 Nb (Nb–C–Nb 92 to 180°). That count leaves out In.", "The formation energy is relative to bcc Ta, bcc Nb, tetragonal In and graphite.", "No lower state came from starting with parallel or opposed spins."]}, "run_times": {"relaxation_and_ground_state": ["The learned potential PET-MAD, first guess at the structure, which DFT may not use (24 atoms): 15 s on 4 vCPUs (Intel Xeon).", "r²SCAN single point (24 atoms, 24 k-points, spin-polarised): 28 s on 4 vCPUs (AMD EPYC).", "r²SCAN single point, 11 runs: from 11 s (24 atoms, 96 k-points, light settings) to 30 s (24 atoms, 96 k-points, spin-polarised, light settings) on 16 vCPUs, summing to 4.1 min.", "r²SCAN relaxation (24 atoms, 96 k-points, 5 steps): 26 s on 16 vCPUs (AMD EPYC).", "r²SCAN single point with band energies (24 atoms, 120 k-points, bands at 164 k-points): 45 s on 16 vCPUs (AMD EPYC).", "r²SCAN single point with density of states (24 atoms, 54 k-points, 432-point k-mesh for the density of states): 24 s on 16 vCPUs (AMD EPYC).", "r²SCAN+SOC single point with density of states (24 atoms, 54 k-points, 432-point k-mesh for the density of states): 73 s on 16 vCPUs (AMD EPYC).", "Together these used 1.9 vCPU-hours."]}}